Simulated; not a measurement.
{"formula": "La10NiSb5", "space_group": "Pmc2_1", "property": "relaxed structure and formation energy", "method": {"name": "r²SCAN+rVV10", "program": "dft", "known_error": "On compounds with a large volume per atom in our tests, it missed measured formation enthalpies by 0.06 eV per atom and volumes by 1.7% on average. Its competing phases and elements may have used any of our builds. Put on one zero, their energies agreed within 0.13 meV per atom in nine of ten, but about one magnetic run in fifty ended in another state."}, "notes": ["A learned potential took the relaxation's first steps, and DFT finished it. No distortion of lower symmetry was looked for, except any that an order of spins or orbitals brings, so the crystal may be unstable against one.", "The values with spin–orbit coupling rest on a further run, with no atom moved and the spins started along c. All the others leave it out.", "The hull is built from a list of measured and predicted phases of these elements, in the same method. Most of those were relaxed by a learned potential and then loosely by DFT, which in a few left the potential's cell as it was.", "In our tests the cohesive energies of 22 transition metals missed by 0.4 eV per atom on average, and a compound carries its elements' errors in proportion.", "The states at the Fermi level are averaged over about 0.1 eV.", "A label such as La1 counts that element's sites, in the structure's order.", "The formation energy is relative to double hcp La, ferromagnetic fcc Ni and rhombohedral Sb.", "Our list of phases has no other structure of this formula, so none was compared."], "caution": "Some of these results are doubtful; see the notes after them.", "values": {"formation_energy_eV_per_atom": -1.027, "energy_above_hull_meV_per_atom": 19, "cohesive_energy_eV_per_atom": 4.85, "band_gap_eV": 0.0, "states_at_fermi_level_per_eV_per_atom": 0.88, "unenhanced_sommerfeld_coefficient_mJ_per_K2_per_mol_of_atoms": 2.08, "density_g_per_cm3": 6.75, "volume_Å3_per_atom": 31.62, "magnetic_order": "ferromagnetic", "kind_of_order_is_decided_in_this_method": false, "net_moment_μB_per_formula_unit": 2.36, "formation_energy_with_spin_orbit_eV_per_atom": -1.029, "band_gap_with_spin_orbit_eV": 0.0, "states_at_fermi_level_with_spin_orbit_per_eV_per_atom": 0.89, "dimensions_of_bonding": 3, "is_polar": true, "nearest_neighbours_Å": {"La–Ni": 2.78, "La–Sb": 3.13}, "neighbours": {"La1, La3 and La8": "1 Ni at 2.78 to 2.88 Å, 4 Sb at 3.31 to 3.57 Å and 4 La at 3.52 to 3.88 Å", "La2": "1 Ni at 3.21 Å, 4 Sb (2 at 3.31 and 2 at 3.34 Å) and 6 La at 3.50 to 3.88 Å", "La4": "5 Sb (1 at 3.15, 2 at 3.32 and 2 at 3.41 Å) and 3 La (2 at 3.77 and 1 at 3.81 Å)", "La5": "5 Sb (4 at 3.33 and 1 at 3.38 Å) and 7 La at 3.52 to 3.88 Å", "La6": "6 Sb (1 at 3.18, 4 at 3.34 and 1 at 3.85 Å) and 2 La at 3.76 and 3.85 Å", "La7": "1 Ni at 3.11 Å, 4 Sb at 3.13 to 3.58 Å and 7 La at 3.50 to 3.88 Å", "Ni": "7 La at 2.78 to 3.21 Å", "Sb1": "8 La (7 at 3.13 to 3.38 and 1 at 3.85 Å) [triangular dodecahedron]", "Sb2 and Sb3": "9 La at 3.31 to 3.58 Å"}, "lowest_mixture_of_other_formulas": [{"formula": "La2Sb", "space_group": "I4/mmm", "share_of_atoms": 0.75, "formation_energy_eV_per_atom": -1.091, "structure_is_from": "the Materials Project"}, {"formula": "La2NiSb", "space_group": "Pnma", "share_of_atoms": 0.25, "formation_energy_eV_per_atom": -0.912, "structure_is_from": "OQMD"}], "energy_above_that_mixture_meV_per_atom": 19}, "structure": {"cell": {"a": 9.575, "b": 8.357, "c": 12.644}, "sites": [["La", "2a", 0, 0.1021, 0], ["La", "2a", 0, 0.2092, 0.2985], ["La", "2a", 0, 0.3724, 0.6042], ["La", "2b", 0.5, 0.0976, 0.0157], ["La", "2b", 0.5, 0.2645, 0.2957], ["La", "2b", 0.5, 0.416, 0.5758], ["La", "4c", 0.1938, 0.4494, 0.8625], ["La", "4c", 0.2756, 0.058, 0.738], ["Ni", "2a", 0, 0.1746, 0.7853], ["Sb", "2b", 0.5, 0.3326, 0.821], ["Sb", "4c", 0.2419, 0.3257, 0.124], ["Sb", "4c", 0.2554, 0.176, 0.4734]], "relaxed_in": "r²SCAN+rVV10", "before_relaxation": {"source": "a guess, made by putting other elements into another crystal's structure, and relaxing or resizing it with learned potentials", "space_group": "Pmc2_1", "cell": {"a": 9.648, "b": 8.397, "c": 12.602}, "sites": [["La", "2a", 0, 0.0954, 0], ["La", "2a", 0, 0.2098, 0.2945], ["La", "2a", 0, 0.3768, 0.5978], ["La", "2b", 0.5, 0.0959, 0.0093], ["La", "2b", 0.5, 0.2644, 0.2916], ["La", "2b", 0.5, 0.4223, 0.5677], ["La", "4c", 0.191, 0.4464, 0.859], ["La", "4c", 0.2707, 0.0654, 0.7331], ["Ni", "2a", 0, 0.1515, 0.7696], ["Sb", "2b", 0.5, 0.3411, 0.818], ["Sb", "4c", 0.2406, 0.3209, 0.1206], ["Sb", "4c", 0.2565, 0.1788, 0.4692]]}}, "notes_on_the_results": {"notes": ["The relaxed crystal is itself among the listed phases, one built by analogy with a form of Er₁₀NiSb₅.", "The magnetic order is undecided, since the lowest states are too close to rank with confidence. DFT often gives a metal weak moments that the real one lacks, so this one's may not be real."]}, "run_times": {"relaxation_and_ground_state": ["The learned potential PET-OMat, first guess at the structure, which DFT may not use (32 atoms): 8 s on 4 vCPUs (AMD EPYC).", "r²SCAN+rVV10 single point, 64 runs: from 49 s (32 atoms, 36 k-points, light settings) to 44 min (32 atoms, 96 k-points, spin-polarised) on 16 vCPUs (Intel Xeon), summing to 8.9 h.", "r²SCAN+rVV10 relaxation (32 atoms, 54 k-points, spin-polarised, 11 steps): 24 min on 16 vCPUs (Intel Xeon).", "r²SCAN+rVV10 single point with band energies (32 atoms, 96 k-points, bands at 100 k-points, spin-polarised): 42 min on 16 vCPUs (Intel Xeon).", "r²SCAN+rVV10 single point with density of states (32 atoms, 24 k-points, 192-point k-mesh for the density of states, spin-polarised): 8.5 min on 16 vCPUs (Intel Xeon).", "r²SCAN+rVV10+SOC single point with density of states (32 atoms, 24 k-points, 192-point k-mesh for the density of states): 49 min on 16 vCPUs (Intel Xeon).", "Together these used 176 vCPU-hours."]}}